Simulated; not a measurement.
{"material": "amorphous Ge₀.₈Si₀.₂O₂ on 4H-SiC", "family": "amorphous insulators on GaN and silicon carbide", "design": {"channel": "4H-SiC", "host": "Ge", "guest": "Si", "share": 0.2, "nitrogen": 0}, "what": "band alignment of amorphous Ge₀.₈Si₀.₂O₂ on 4H-SiC(0001)", "method": "The line-up is the mean of 10 stacks in r²SCAN, and the insulator's edges are the median of 6 vibrating cells in dielectric-dependent PBE0. All were quenched with the learned potential PET-MAD. The channel's edges are HSE06's, with spin–orbit coupling. The code is our DFT code, but for the channel's lattice and spin–orbit shift and the permittivity, which are VASP's. The interfaces are abrupt, with no interlayer. A stack has a gap if r²SCAN gives it over 0.3 eV at its one k-point. The others are averaged in, and the barriers are unsound if they are the majority. The optical permittivity is from r²SCAN in VASP.", "check_against_measurements": {"summary": "Barriers for holes were compared with 18 photoemission values from three groups, mostly of simple oxides on GaN. A change of insulator within one group's values was 0.63 eV off, against 1.03 eV for predicting no change, but among the metal oxides alone it was hardly better than predicting no change. Barriers for electrons failed the same check (1.6 eV off, no better than no change), and oxynitrides, the interface's own dipole and the other properties are unchecked.", "properties": {"barrier for holes": {"bar": "missed, with an error in a change of 0.63 eV, where 0.5 was allowed and predicting no change gives 1.03", "least_change_taken_as_resolved": "0.65 eV"}}, "failed": {"barrier for electrons": "an error in a change of 1.63 eV, against a bar of 0.50 and 1.60 for predicting no change"}}, "known_limit": "Against 12 measured cases on GaN and SiC, ten of this method's conduction edges were within about 0.8 eV, as often high as low. MgO's was about 3 eV too low, and that of an oxide of Al and Ti 1.5 eV too high. So a change in the barrier for electrons between insulators was no better than predicting none.", "caveats": ["By our own rule, a cell is partly crystallised if its cations' strongest Bragg peak is over half a perfect crystal's. Glassy ones have 0.15 to 0.4 of it, and some lie between.", "The hybrid's gaps of these glasses can miss those of real films by about 2 eV either way. Silica's is 9.9 eV against a measured 8.9 (Afanas'ev and Stesmans, 2000), and MgO's barriers on GaN are 2.3 eV for holes and 0.1 for electrons, against a measured 1.2 and 2.8 (Supardan and colleagues, 2019)."], "percent_of_stacks_with_a_gap": 80.0, "channel_gap_ev": 3.137, "values": {"electron_barrier_ev": 0.602, "hole_barrier_ev": 3.398, "insulator_gap_ev": 7.137, "density_g_cm3": 3.312, "optical_permittivity": 2.446}, "standard_errors_of_sampling": {"electron_barrier_ev": 0.191, "hole_barrier_ev": 0.207, "insulator_gap_ev": 0.175, "density_g_cm3": 0.046, "optical_permittivity": 0.023}, "partly_crystallised_but_counted_with_the_rest": {"stacks": "0 of 10", "cells_of_the_glass": "0 of 6"}, "definitions": "The barrier for holes is the channel's valence edge less the insulator's, and that for electrons is the insulator's conduction edge less the channel's. By our own rule, the glass's valence edge passes over one filled level for every 20 anions, which in oxides usually puts it 0.2 to 0.7 eV under the highest, and with nitrogen can put it further. Its conduction edge passes over up to as many empty levels that are spread over fewer than ten atoms.", "run_times": ["r²SCAN and HSE06 on the channel's crystal in our DFT code (8 atoms): 8 s on 16 vCPUs (Intel Xeon).", "melt, quench and vibrations of the glass with PET-MAD, 6 runs (120 atoms): 2,340 to 3,196 s each on 4 vCPUs (AMD EPYC).", "r²SCAN relaxation of the glass in our DFT code, 6 runs (120 atoms): 107 to 389 s each on 16 vCPUs (AMD EPYC, Intel Xeon).", "levels of the glass in our DFT code, once with HSE06 and twice with dielectric-dependent PBE0, 6 runs (120 atoms): 426 to 855 s each on 16 vCPUs (AMD EPYC, Intel Xeon).", "melt and quench of the insulator on the channel with PET-MAD, 10 runs (285 atoms): 647 to 4,274 s each on 16 vCPUs (AMD EPYC, Intel Xeon).", "r²SCAN relaxation of the stack in our DFT code, 10 runs (381 atoms): 244 to 818 s each on 16 vCPUs (Intel Xeon)."]}